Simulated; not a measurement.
{"material": "amorphous Si₆₀Al₂₃Ca₁₇ oxynitride with 59% N", "nominal_atomic_percent": {"Al": 9.9, "Ca": 7.31, "N": 33.62, "O": 23.36, "Si": 25.81}, "how_its_cells_were_made": "The learned potential PET-MAD-S 1.6 cooled 6 melts of about 101 atoms (starting temperature 3600 to 4300 K) at 79 to 95 K/ps, with its pressure corrected to DFT's, to 45% of their starting temperature, and then to 300 K in a few ps. VASP, in r²SCAN+rVV10 without spin, then relaxed each glass's atoms and volume at 0 K. Springs kept the hot anions from pairing. So fast a quench leaves more disorder than a real glass has, and the composition may really crystallise or unmix.", "cell": "Number 1 of 6. One cell's values scatter about the glass's.", "atoms_in_the_cell": {"Al": 10, "Ca": 7, "N": 34, "O": 23, "Si": 26}, "structure": {"method": "A learned potential's quench, last relaxed in r²SCAN+rVV10 by our DFT code.", "cubic_cell_side_angstrom": 10.664, "positions_angstrom": {"Al": [[5.9, 8.27, 3.62], [2.51, 0.91, 0.99], [2.94, 7.05, 7.17], [5.21, 0.42, 4.34], [10.35, 0.47, 6.78], [4.34, 6.57, 1.02], [3.21, 3.83, 2.72], [7.2, 7.14, 1.22], [5.79, 5.54, 3.76], [7.16, 2.12, 6.31]], "Ca": [[7.78, 0.06, 1.07], [3.15, 10.06, 9.03], [9.92, 2.64, 10.63], [10.55, 10.13, 2.71], [5.78, 8.43, 6.58], [9.99, 7.78, 9.15], [1.98, 1.84, 5.1]], "N": [[5.28, 3.0, 0.39], [3.27, 2.17, 2.08], [4.94, 5.66, 10.14], [2.04, 6.29, 5.5], [3.36, 3.66, 6.19], [2.61, 7.86, 3.08], [5.82, 1.45, 2.84], [10.17, 7.5, 6.77], [8.01, 1.67, 4.48], [3.41, 8.8, 7.08], [1.61, 1.23, 10.03], [1.81, 3.92, 3.96], [9.4, 10.02, 5.52], [7.88, 2.61, 1.51], [6.32, 8.82, 0.63], [1.54, 6.17, 8.06], [5.77, 6.66, 2.25], [10.39, 2.13, 5.98], [4.35, 0.3, 0.49], [3.11, 5.0, 1.22], [8.38, 3.39, 7.2], [3.5, 1.59, 7.92], [10.48, 7.58, 3.97], [4.76, 9.47, 2.78], [8.08, 9.49, 9.17], [0.68, 3.32, 8.33], [2.85, 3.81, 9.48], [9.86, 0.74, 8.56], [3.39, 10.52, 4.76], [2.1, 10.09, 2.02], [6.48, 9.76, 4.79], [3.5, 8.2, 0.52], [1.3, 8.95, 5.2], [0.46, 5.62, 2.32]], "O": [[5.89, 3.2, 7.62], [1.45, 0.18, 6.82], [0.68, 5.25, 10.29], [7.44, 1.42, 9.86], [4.42, 6.24, 7.44], [0.12, 1.44, 3.53], [8.69, 7.06, 2.06], [10.05, 0.33, 0.54], [6.68, 4.02, 3.7], [9.66, 3.71, 3.79], [5.4, 1.75, 5.74], [4.08, 4.93, 3.91], [0.78, 3.42, 1.55], [10.48, 4.81, 6.31], [6.82, 5.65, 8.0], [0.5, 7.96, 1.29], [0.89, 9.35, 9.55], [7.43, 0.7, 7.27], [7.57, 3.94, 9.75], [5.8, 7.9, 8.79], [5.91, 6.97, 4.83], [7.85, 7.07, 10.22], [8.4, 9.97, 3.0]], "Si": [[7.1, 2.58, 3.06], [0.39, 4.08, 3.09], [1.36, 4.93, 1.05], [4.13, 4.22, 10.53], [7.21, 4.09, 8.14], [9.69, 2.18, 4.44], [10.23, 7.04, 2.41], [5.45, 6.27, 8.66], [1.51, 4.73, 8.92], [8.03, 10.41, 4.51], [10.11, 3.39, 7.06], [3.16, 9.59, 3.33], [2.47, 9.77, 6.09], [4.76, 9.4, 1.05], [2.09, 8.44, 1.49], [8.16, 0.42, 8.67], [6.98, 2.8, 0.1], [2.24, 2.31, 8.8], [1.54, 7.52, 4.32], [10.27, 8.55, 5.46], [7.01, 8.43, 9.78], [2.84, 4.74, 5.07], [4.78, 1.68, 1.49], [0.24, 0.13, 9.81], [4.42, 2.59, 6.91], [0.54, 6.19, 6.66]]}}, "density": {"method": "The volume that VASP's r²SCAN+rVV10 gave after the learned potential's quench.", "known_error": "It was 4% from the measured density (root mean square) in 45 oxide glasses and dense films.", "g_per_cm3": 2.91}, "thermal_conductivity": {"method": "Calculated by the harmonic theory of Allen and Feldman, in r²SCAN+rVV10 without spin, by our plane-wave PAW DFT code. That relaxed the cell's atoms again at its volume, to 0.003 eV/Å, and found its force constants by perturbation theory, at 500 eV and Γ. They were interpolated to 4×4×4 wavevectors, with the long-ranged forces of the Born charges. A mode's diffusivity sums its couplings to the others by the heat flux, and we gave that sum's delta function a Gaussian's standard deviation of 1.6 meV, which is four spacings of the lower half of the modes. The modes have Bose–Einstein statistics, and the structure is frozen at every temperature. Anharmonicity, the long free paths of sound waves, any electrons' heat and a film's interfaces are left out.", "known_error": "It usually reads low, and it failed its check on films. For about 55 bulk oxide glasses at room temperature, it gave a median 0.8 of the measured value, and 0.65 to 1.1 for eight in ten. About a quarter of those were measured as diffusivities, which we multiplied by our own heat capacities. For 19 oxide and nitride films the median was 0.8 too, but that range was 0.5 to 1.6, and it predicted the changes between one laboratory's films no better than assuming none. In–Zn and In–Ga–Zn oxides read 0.45 to 0.75, and no oxide of Hf or Zr could be checked. Other temperatures are nearly unchecked, and the cold values can be much lower still, as Si₃N₄'s was at 100 K.", "cautions": ["Some of these results are doubtful; see the notes after them."], "at_300_k_w_per_m_k": 1.05, "along_x_y_and_z_at_300_k_w_per_m_k": [1.06, 1.06, 1.05], "by_temperature_w_per_m_k": {"100 K": 0.439, "150 K": 0.668, "200 K": 0.836, "250 K": 0.96, "300 K": 1.05, "400 K": 1.18, "500 K": 1.25, "600 K": 1.3}, "notes_on_the_results": {"cautions": ["In this cell, halving or doubling the Gaussian changes the value at 100 K by 10%."]}}, "dielectric_response": {"method": "Perturbation theory in r²SCAN+rVV10 by our DFT code, on a shifted 2×2×2 mesh, with the ions' part from the harmonic modes at Γ. One soft mode can dominate that part in a cell.", "known_error": "These weren't themselves checked against measurements. In 356 oxide cells both constants were a median 2% above those of a method in VASP, whose static constant erred by about 25% against measured oxides. That one was 1.6 to 1.8 times too high for five of nine films with much La or Zr, and only 0.4 to 0.6 of the four highest measured constants, those of Nb₂O₅, SrTa₂O₆, LaLuO₃ and a bismuth borate.", "electronic_dielectric_constant": 3.44, "static_dielectric_constant": 8.55, "mean_born_charges_e": {"Al": 2.67, "Ca": 2.38, "N": -2.31, "O": -1.97, "Si": 3.1}}, "run_times": ["r²SCAN+rVV10 relaxation, perturbation theory with a field and Allen–Feldman sums in our DFT code (100 atoms): 383 s on 16 vCPUs (AMD EPYC)."]}